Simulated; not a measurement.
{"formula": "Sn2O(CN2)", "space_group": "Pccn", "property": "point defect", "of": {"defect": "N vacancy"}, "method": {"name": "DD-RSH-CAM supercell at one k-point, with the atoms held where r²SCAN left them after a search in PBEsol, and corrected for its size", "program": "VASP 6.6.1, with our DFT code for the band gap and the permittivities, and pydefect 0.10.1 for the correction", "known_error": "Seven anion vacancies' levels were 0.2 eV from measured ones on average."}, "notes": ["Charges from +3 to −3 were calculated, in a supercell of 96 atoms whose images lie 11.1 Å apart. There, at one mean-value k-point, away from Γ, VASP relaxed 13 defect structures with PBEsol, and then, with r²SCAN, the best at each charge that the defect held. A relaxation stops, often at its first step in the second functional, once it is predicted to gain under 4 meV more in the first or 8 meV in the second, and that gain is counted. One that runs out of steps may have up to 50 meV left. The size correction (after Kumagai and Oba) uses a static permittivity of 12 to 69 by axis.", "VASP then ran DD-RSH-CAM on four of the defect's structures and on the perfect cell, with the atoms held. Those are the states that were stable in r²SCAN or might become so, and the hybrid hasn't tested any other charge. The valence-band top is the perfect cell's highest level, moved by r²SCAN's step from its k-point to the true top, and the gap of 2.5 eV is DD-RSH-CAM's by our DFT code. These values leave out spin–orbit coupling, which hardly changes the ground state's gap. DD-RSH-CAM's share of exact exchange falls from 100% at short range to 18% at long range, which is the inverse of the crystal's electronic permittivity, and is half way between at 0.4 Å.", "Only the nearest neighbours are listed, so longer bonds may be left out.", "In our tests on nine oxides of Zn, Cd or main-group metals, DD-RSH-CAM's gap was always wider than the measured one, by 0.7 eV on average. So this gap may be too wide, and levels may lie nearer one edge or both than is given.", "The remaining notes are on the crystal's structure and ground state.", "The gap in r²SCAN is typically 20 to 30% too narrow, by our tests."], "caution": "Some of these results are doubtful; see the notes after them.", "structure": {"cell": {"a": 5.46, "b": 13.506, "c": 5.561}, "sites": [["Sn", "8e", 0.0476, 0.1505, 0.4651], ["C", "4a", 0, 0, 0], ["O", "4c", 0.25, 0.25, 0.2504], ["N", "8e", 0.1231, 0.0665, 0.0874]], "relaxed_in": "r²SCAN", "starting_structure": "a calculated one from the Materials Cloud three-dimensional crystals database, as copied in the data set Massive Atomic Diversity"}, "values": {"host_band_gap_eV": 2.47, "stable_charges": null, "transition_levels": [{"charges": "+1/-1", "above_valence_band_eV": null, "below_conduction_band_eV": null}, {"charges": "-1/-3", "above_valence_band_eV": null, "below_conduction_band_eV": null}]}, "ground_state": {"method": "r²SCAN", "program": "our DFT code", "energy_above_hull_meV_per_atom": 78, "magnetic_order": "none"}, "notes_on_the_results": {"notes": ["As the Fermi level rises through the gap, the defect's charge seems to go from +1 to −1, then −3. (+1/−1) isn't settled: at a charge of 0, the search for a trapped electron found only one that has at most a quarter of its orbital on any one atom, and whose depth this method can't give. Such a carrier can still be a small polaron that one atom shares with its neighbours. By r²SCAN or r²SCAN+rVV10, with the self-interaction taken out, most that we examined had over two thirds of their orbital on seven atoms. Whatever that state's energy, the charges +1 and −1 cross 1.98 eV above the valence-band top and 0.50 eV below the conduction-band bottom, so the donor level is at least that deep. The charge of −1 may not be stable at all, since the state at a charge of 0 may lie lower. (−1/−3) isn't settled, and came out 2.02 eV above the valence-band top and 0.45 eV below the conduction-band bottom. It takes more than one electron at once, but there the charge −2 lies 0.03 eV higher, so near that a negative U isn't shown.", "Counting from the valence-band top, the study from r²SCAN's energies, in HSE06's gap of 2.0 eV, has (+1/−1) unsettled at 1.57 eV; (−1/−3) at 1.68 eV. That puts (−1/−3) 0.32 eV below HSE06's conduction-band bottom. Not all of that study's levels are settled.", "At a charge of +1, its nearest C (at first 1.22 Å away) moves about 0.45 Å inwards. At a charge of −1, its nearest C (at first 1.22 Å away) moves about 0.55 Å inwards. At a charge of −3, one Sn atom nearby moves 1.0 Å, and then has 1 O at 2.20 Å and 1 C at 2.24 Å, while one other Sn atom moves 0.6 Å towards the site.", "At a charge of +1, DD-RSH-CAM leaves a force of 2.1 eV/Å, net of any in the perfect cell, on an atom, so that state might gain up to some tenths of an eV by relaxing."]}, "run_times": {"this_property": ["Our DFT code, r²SCAN DFPT permittivity and Born charges with their ground state (24 atoms, 40 k-points, further k-points of its own for the field's response): 41 s on 16 vCPUs (AMD EPYC).", "Our DFT code, RPA@r²SCAN dielectric matrix at one q-point with its ground state (24 atoms, 2 k-points, 1,711 empty bands, 150 eV screening cutoff): 64 s on 16 vCPUs (AMD EPYC).", "Our DFT code, DD-RSH-CAM single point (24 atoms, 24 k-points): 2.4 min on 16 vCPUs (AMD EPYC).", "Our DFT code, DD-RSH-CAM's screened stand-in single point with band energies (24 atoms, 24 k-points, bands at 3 k-points): 3.5 min on 16 vCPUs (AMD EPYC).", "Our DFT code, r²SCAN single point (24 atoms, 24 k-points): 17 s on 4 vCPUs (AMD EPYC).", "Our DFT code, HSE06 single point with band energies (24 atoms, 24 k-points, bands at 3 k-points): 3.6 min on 16 vCPUs (AMD EPYC).", "Our DFT code, r²SCAN single point with band energies (24 atoms, 64 k-points, bands at 4 k-points): 27 s on 4 vCPUs (AMD EPYC).", "Our DFT code, r²SCAN DFPT Γ-point phonons, permittivity and Born charges with their ground state (24 atoms, 40 k-points, further k-points of its own for the field's response): 1.8 min on 16 vCPUs (AMD EPYC).", "Our DFT code, r²SCAN DFPT Γ-point phonons with their ground state (24 atoms, 168 k-points): 3.5 min on 16 vCPUs (AMD EPYC).", "pydefect, finite-size charge corrections, 21 runs: 2 to 4 s each on 4 vCPUs (AMD EPYC), summing to 64 s.", "Its runs, timed or not, include those on the perfect crystal, and the semilocal search for the defect's structures."]}}